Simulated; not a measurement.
{"formula": "Rb2CaCuCl5", "space_group": "Cmc2_1", "property": "electric field gradients and quadrupole couplings", "method": {"name": "r²SCAN+rVV10", "program": "dft", "known_error": "In our tests on 74 crystals, 83 quadrupole couplings of various elements lay typically 10% from the measured ones, and within 25% four times in five, though small ones can be far off."}, "notes": ["The gradients are for atoms at rest. Vzz is the tensor's principal value of largest size. A coupling is the size of eQVzz/h, for the isotope's tabulated quadrupole moment Q (Stone, IAEA, INDC(NDS)-0833, 2021). A site's number counts its element's sites in the structure's order.", "The remaining notes are on the crystal's structure and ground state.", "r²SCAN binds monovalent Cu in halides too weakly against divalent Cu and the metal, by 0.3 to 0.5 eV for each Cu atom in our tests against measurement. So it makes the real CuCl, CuBr and CuI unstable, and halides with less Cu too stable.", "r²SCAN+rVV10 puts Cu's and Ag's filled d levels too high, so such a compound's gap is typically 1 to 2 eV too narrow, and can close."], "caution": "Some of these results are doubtful; see the notes after them.", "structure": {"cell": {"a": 4.09, "b": 18.155, "c": 13.254}, "sites": [["Rb", "4a", 0, 0.116, 0], ["Rb", "4a", 0, 0.1275, 0.3574], ["Ca", "4a", 0, 0.192, 0.6685], ["Cu", "4a", 0, 0.4534, 0.2573], ["Cl", "4a", 0, 0.0405, 0.6737], ["Cl", "4a", 0, 0.302, 0.031], ["Cl", "4a", 0, 0.3147, 0.3097], ["Cl", "4a", 0, 0.3387, 0.6772], ["Cl", "4a", 0, 0.5018, 0.4136]], "relaxed_in": "r²SCAN+rVV10", "starting_structure": "a calculated one from the Alexandria database"}, "values": {"sites": {"Rb1": {"Vzz_1e21_V_per_m2": -3.75, "asymmetry": 0.47, "isotope": "87Rb", "quadrupole_coupling_size_MHz": 12.1, "highest_NQR_line_MHz": 6.27}, "Rb2": {"Vzz_1e21_V_per_m2": 2.22, "asymmetry": 0.81, "isotope": "87Rb", "quadrupole_coupling_size_MHz": 7.17, "highest_NQR_line_MHz": 3.95}, "Ca": {"Vzz_1e21_V_per_m2": 1.29, "asymmetry": 0.84, "isotope": "43Ca", "quadrupole_coupling_size_MHz": 1.28, "highest_NQR_line_MHz": 0.253}, "Cu": {"Vzz_1e21_V_per_m2": 5.9, "asymmetry": 0.34, "Vzz_axis": "at 83° to its shortest bond (to Cl)", "isotope": "63Cu", "quadrupole_coupling_size_MHz": 31.4, "highest_NQR_line_MHz": 16.0}, "Cl1": {"Vzz_1e21_V_per_m2": 8.27, "asymmetry": 0.16, "isotope": "35Cl", "quadrupole_coupling_size_MHz": 16.3, "highest_NQR_line_MHz": 8.2}, "Cl2": {"Vzz_1e21_V_per_m2": -3.36, "asymmetry": 0.48, "isotope": "35Cl", "quadrupole_coupling_size_MHz": 6.63, "highest_NQR_line_MHz": 3.44}, "Cl3": {"Vzz_1e21_V_per_m2": -1.87, "asymmetry": 0.68, "isotope": "35Cl", "quadrupole_coupling_size_MHz": 3.7, "highest_NQR_line_MHz": 1.99}, "Cl4": {"Vzz_1e21_V_per_m2": 1.88, "asymmetry": 0.94, "isotope": "35Cl", "quadrupole_coupling_size_MHz": 3.71, "highest_NQR_line_MHz": 2.11}, "Cl5": {"Vzz_1e21_V_per_m2": 7.63, "asymmetry": 0.2, "isotope": "35Cl", "quadrupole_coupling_size_MHz": 15.1, "highest_NQR_line_MHz": 7.59}}}, "ground_state": {"method": "r²SCAN+rVV10", "program": "dft", "energy_above_hull_meV_per_atom": 24, "magnetic_order": "none"}, "notes_on_the_results": {"notes": ["By Löwdin's projections, Cu's d orbitals hold 9.89 electrons, and dxy + dx²−y² − (dxz + dyz)/2 − dz² is 0.00, with z along the axis of Vzz. These counts move charge from anions to cations, so they compare only between sites with like neighbours, and to about 0.03 electron. A positive imbalance makes Vzz more positive, but uneven p orbitals, which aren't counted, often outweigh it.", "Where the asymmetry is near 1, Vzz's sign and axis say little."]}, "run_times": {"this_property": ["r²SCAN+rVV10 single point with electric field gradients (18 atoms, 80 k-points): 12 s on 16 vCPUs (AMD EPYC).", "r²SCAN+rVV10 single point (18 atoms, 80 k-points): 31 s on 16 vCPUs (Intel Xeon).", "Together these used 11 vCPU-minutes."]}}